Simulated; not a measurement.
{"formula": "NaCl", "space_group": "Fm-3m", "property": "the optical frequencies, with the atoms that move in each", "method": {"name": "lattice dynamics at Γ, starting from the crystal as relaxed in r²SCAN", "program": "our DFT code", "run_in": "r²SCAN", "as_run": ["Our DFT code calculated the vibrations at Γ by perturbation theory in r²SCAN, for the relaxed crystal."], "in_general": "The harmonic frequencies at the zone centre of the primitive cell are calculated in the ground state's own method and magnetic order, for a metal or an insulator. They leave out the longitudinal shift, anharmonicity and the rest of the zone, so they can't show that a crystal is stable. Against 15 or more crystals' measurements, r²SCAN's and HSE06's highest frequency was typically 2 or 3% off, more if soft. Our DFT code gives the force constants, or VASP the forces on displaced atoms, from which our own scripts take them. The scripts impose the crystal's symmetry and the acoustic sum rule, and find the modes."}, "notes": ["Our DFT code calculated the vibrations at Γ by perturbation theory in r²SCAN, for the relaxed crystal."], "structure": {"cell": {"a": 5.606}, "sites": [["Na", "4a", 0, 0, 0], ["Cl", "4b", 0.5, 0.5, 0.5]], "relaxed_in": "r²SCAN", "starting_structure": "a measured one from the Crystallography Open Database"}, "values": {"lowest_optical_vibration_at_Γ_in_cm⁻¹": 174, "highest_vibration_at_Γ_without_the_longitudinal_shift_in_cm⁻¹": 174}, "notes_on_the_results": {"notes": ["Optical vibrations at Γ in cm⁻¹: 174 (×3). Its kinetic energy is 61% Na and 39% Cl. In a polar crystal these are the transverse frequencies.", "Each element's frequency in cm⁻¹, if one of its atoms moved in every primitive cell, all in step, with the other atoms held, as a root mean square over sites and directions: Na 135 and Cl 109. That leaves out the forces between an atom and its own copies, the nearest 4.0 Å away, so an atom that moved alone could be far faster. The root mean square of all the frequencies at Γ, with the three acoustic ones as zero, is 123 cm⁻¹."]}, "run_times": {"this_calculation": ["Our DFT code, r²SCAN DFPT Γ-point phonons with their ground state (2 atoms, 6×6×6 k-mesh): 3 s on 4 vCPUs (Intel Xeon)."]}}